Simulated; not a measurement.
{"formula": "PuMnGe", "space_group": "P6_3/mmc", "property": "orbital make-up of the electronic states", "method": {"name": "r²SCAN, with Löwdin's projections of the states", "program": "our DFT code", "known_error": "In our tests on 61 crystals, our DFT code and VASP agreed within 0.05 eV on a centre and 1 point on a share nine times in ten, but another choice of orbitals often changes a share by 10 to 60% of itself, and typically moves a centre by 0.1 eV, or by 0.3 for an early metal's d and 0.7 for a metal's p."}, "notes": ["Our DFT code projects the states on free atoms' orbitals, made orthogonal by Löwdin's method, and our own script averages over energy, so counts and shares are approximate.", "A shell's centre is the mean energy of the middle 80% of its filled states, over all its element's atoms, and its marks are the means around their 10% and 90% points. Its count includes its share of the bonds, so a formally empty shell has one too.", "Energies are from the Fermi level, and states are counted down to −12 eV, or −17 for Pu 6d, Ge 4s and Ge 4p. A shell may have gaps between its marks, so its centre is a mean and needn't be a level. Weight in a distant band can pull a mark far out, and the centre too.", "In reality the 5f states of Pu are much changed by spin–orbit coupling and by correlation, which are left out, so their figures are only a rough guide.", "Densities of states are of both spins, and are converged to about 5%, except beside narrow peaks and in dips. Those at the Fermi level are averaged over about 0.1 eV, so beside a steep edge they take in its tail.", "The rest of the states lies in shells that aren't named, such as most elements' outer s, or in no orbital, as between the atoms. Most metals' empty p shells aren't projected on, so their neighbours' counts and shares take in part of that weight.", "The d shell of Pu is wide enough to take in part of the neighbours' states, so its weight in the filled states and at the Fermi level can be too high.", "The remaining notes are on the crystal's structure and ground state.", "A partly filled 5f shell has several states in r²SCAN, and a calculation can end in one that is up to 0.1 eV per atom above the lowest, with another gap and another ranking of the magnetic orders. In our tests, r²SCAN's volumes for metals with moments on plutonium ran from 6% too small to 10% too large.", "The ground state's moments on plutonium are the spins alone, without the orbital moments that spin–orbit coupling brings. The real moments on plutonium, and their order, may be quite different, and in many such metals they vanish.", "DFT can miss strong correlation in the 5f bands of plutonium, so the real states at the Fermi level may be quite different.", "r²SCAN can give a metal moments that are too large, or that the real one lacks, and can choose the wrong order.", "r²SCAN's large moments on Mn made several metals' volumes over 5% too large in our tests."], "caution": "The crystal's structure or ground state is in some doubt; see the notes after the results.", "values": {"filled_shells": {"Pu 6d": {"electrons_per_atom": 2.8, "centre_eV": -3.16, "lower_mark_eV": -8.3, "upper_mark_eV": -0.9}, "Pu 5f": {"electrons_per_atom": 5.4, "centre_eV": -1.39, "lower_mark_eV": -2.2, "upper_mark_eV": -0.8}, "Mn 3d": {"electrons_per_atom": 5.5, "centre_eV": -3.36, "lower_mark_eV": -4.3, "upper_mark_eV": -1.5}, "Ge 4s": {"electrons_per_atom": 1.2, "centre_eV": -8.89, "lower_mark_eV": -9.6, "upper_mark_eV": -5.6}, "Ge 4p": {"electrons_per_atom": 2.9, "centre_eV": -2.77, "lower_mark_eV": -4.7, "upper_mark_eV": -0.8}}, "states_at_the_fermi_level_per_eV_per_atom": null, "mean_states_per_eV_per_atom_in_ranges_from_the_fermi_level": {"−1.5 to 0 eV": 1.21, "−0.3 to 0 eV": 0.41, "0 to 0.3 eV": 1.82, "0 to 1.5 eV": 1.14}, "shares_at_the_fermi_level_percent": {"Pu 5f": 77, "Ge 4p": 10, "Mn 3d": 6, "Pu 6d": 6, "the rest": 1}, "states_at_the_fermi_level_per_eV_per_atom_of_its_element": null}, "structure": {"cell": {"a": 4.534, "c": 6.575}, "sites": [["Pu", "2a", 0, 0, 0], ["Mn", "2c", "1/3", "2/3", 0.25], ["Ge", "2d", "1/3", "2/3", 0.75]], "relaxed_in": "r²SCAN", "starting_structure": "a calculated one from the Alexandria database"}, "ground_state": {"method": "r²SCAN", "program": "our DFT code", "energy_above_hull_meV_per_atom": 0, "magnetic_order": "ferrimagnetic", "kind_of_order_is_decided_in_this_method": false}, "notes_on_the_results": {"notes": ["No value is given for the states at the Fermi level, since the states vary too steeply with energy there for an average to describe them.", "Within 1.5 eV of the Fermi level the density of states, per eV and atom and averaged over about 0.1 eV, is highest (3.04) at −1.25 eV. It stays above half of that from −1.63 to −0.93 eV, which reaches beyond those 1.5 eV. Within 1.5 eV of the Fermi level it is lowest (0.25) at −0.25 eV.", "The remaining notes are on the crystal's structure and ground state.", "Its orders lie further apart than couplings of spins could put them, mostly by their fillings of the 5f orbitals, so the order is in doubt."]}, "run_times": {"this_property": ["Our DFT code, r²SCAN single point with density of states (6 atoms, 486 k-points, 2,890-point k-mesh for the density of states, spin-polarised): 29 s on 16 vCPUs (Intel Xeon)."]}}